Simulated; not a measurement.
{"formula": "Sr2CuO3", "space_group": "Immm", "property": "magnetic ground state among collinear orders", "method": {"name": "r²SCAN", "program": "dft", "known_error": "On insulators without a U in our tests, it told rightly whether a magnet has a net moment or is an antiferromagnet in 124 of 135, missed measured ordered moments by 0.4 μB on average, and gave an order to 9 of 22 that really have none."}, "notes": ["The moments are spins alone, and a site's is that within a sphere whose radius is about 0.4 of its atom's shortest bond.", "A label such as O2 counts that element's sites, in the structure's order."], "caution": "Some of these results are doubtful; see the notes after them.", "values": {"magnetic_order": "antiferromagnetic", "kind_of_order_is_decided_in_this_method": true, "net_moment_μB_per_formula_unit": 0.0, "site_moments_μB": {"Cu": [0.46, -0.46], "O2": [0.07, -0.07]}, "list_of_orders": [{"order": "the ground state's order (spins opposed in all of the Cu–Cu pairs at 3.51 Å and all at 3.93 Å)", "energy_meV_per_magnetic_atom": -67}, {"order": "spins opposed in half of the Cu–Cu pairs at 3.51 Å and all at 3.93 Å", "energy_meV_per_magnetic_atom": -66}, {"order": "spins opposed in none of the Cu–Cu pairs at 3.51 Å and all at 3.93 Å", "energy_meV_per_magnetic_atom": -66}, {"order": "no moments", "energy_meV_per_magnetic_atom": 0}]}, "structure": {"cell": {"a": 3.51, "b": 3.915, "c": 12.639}, "sites": [["Sr", "4i", 0, 0, 0.3528], ["Cu", "2a", 0, 0, 0], ["O", "2d", 0.5, 0, 0.5], ["O", "4i", 0, 0, 0.1544]], "relaxed_in": "r²SCAN", "starting_structure": "a measured one from the Crystallography Open Database"}, "measured": ["The measured magnetic order is antiferromagnetic, doubling the 3.5 Å and 3.9 Å axes, by neutron diffraction, on a single crystal, at low temperature (Kojima et al., arXiv:cond-mat/9701091, 1997).", "The measured ordered moment of its Cu atoms is 0.06 μB, by neutron diffraction, on a single crystal (Kojima et al., arXiv:cond-mat/9701091, 1997).", "A real order can be non-collinear, or repeat over a longer distance than any of the few arrangements that are calculated.", "An ordered moment that is measured by neutrons includes the orbital part, and in an antiferromagnet is lowered by zero-point fluctuations of the spins, while a calculated one is the spin within a sphere."], "ground_state": {"method": "r²SCAN", "program": "dft", "energy_above_hull_meV_per_atom": 0}, "notes_on_the_results": {"notes": ["By their coarse meshes of k-points, the list's energies can be several meV off.", "Spins are opposed in all of the Cu–Cu pairs at 3.51 Å and in all at 3.92 Å. The spins form alternating (110) layers, 2.6 Å apart. The pairs that O bridges at over 140° are Cu–O–Cu at 3.92 Å (180°), all opposed.", "This is the lowest state found from seven collinear starts. The list's distances and energies, per Cu, are from rougher runs with fewer k-points, on the structure relaxed from parallel spins. With the two compared states relaxed and with the full k-points, this state lies 75 meV per Cu below the state without moments. The list leaves out further states, from +40 up. In the list, the state at 0 is a metal.", "Without a U, the gap in r²SCAN of a compound with moments on an open d shell can be several times too narrow."]}}